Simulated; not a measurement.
{"material": "amorphous Hf₇₉Y₂₁ oxide", "family": "amorphous high-κ oxides", "design": {"base": "Hf", "second": "Y", "second_percent": 21, "third": null, "third_percent": 0, "fourth": null, "fourth_percent": 0, "nitrogen": 0}, "nominal_atomic_percent": {"Hf": 27.29, "O": 65.46, "Y": 7.25}, "method": "One cell of this glass, which learned potentials quenched from the melt and DFT then relaxed. One cell's values scatter about the glass's. Springs kept the hot anions from pairing. So fast a quench leaves more disorder than a real glass has, and the composition may really crystallise or unmix. VASP then calculated the cells in r²SCAN+rVV10 at one k-point, without spin. A cell counts as relaxed if no force is over 0.15 eV/Å. A learned potential proposes how the ions follow a strain or a field, and directions in which it slides are pinned. That can leave one cell's modulus a fifth too high. The moduli are Voigt's averages, an upper bound. Neighbours are counted within 1.32 times the cation's usual distance to its three nearest anions, and their means are over the cations. The mean bond length averages each kind of bond's median. The formation energy is from the elements' crystals and molecules, whose runs had their own cutoff and k-meshes, with no correction. The electrons' responses are plain r²SCAN's. The spectrum is of independent electrons on a finer mesh, with the empty bands raised by HSE06's shift. Tauc's line is fitted where α is 30,000 to 200,000 per cm, and no gap is given where it ends well below the cells' lowest transitions. The index is at 633 nm, from ε∞ in a finite field, with that spectrum's dispersion.", "check_against_measurements": {"summary": "Against measurements on dense films and bulk glasses of oxides and oxynitrides, this method's mean error, and its root-mean-square error in a change, were: density 1% low and 5% (45 cases); Young's modulus 18% low and 21% (29 cases); index 1% high and 3% (34 cases); dielectric constant κ 3% low and 37% (76 cases); Tauc gap 13% low and 23% (31 cases, and 1 with no value). Over amorphous materials of all sorts, they were 1% high and 2% for 50 bond lengths, and 1% high and 13% for 53 coordination numbers. No formation energy or thermal conductivity was compared.", "properties": {"density": {"bar": "met", "least_change_taken_as_resolved": "12%"}, "Young's modulus": {"bar": "missed, with an error in a change of 21% (23% among films), against a bar of 11% and 64% for predicting no change", "least_change_taken_as_resolved": "26%"}, "refractive index": {"bar": "missed, with an error in a change of 4.1% among films, against a bar of 3.5% and 19% for predicting no change", "least_change_taken_as_resolved": "7%"}, "dielectric constant κ": {"bar": "missed, with an error in a change of 37% (45% among films), against a bar of 15% and 90% for predicting no change", "least_change_taken_as_resolved": "57%"}, "Tauc gap": {"bar": "missed, with an error in a change of 23%, against a bar of 9% and 39% for predicting no change", "least_change_taken_as_resolved": "26%"}, "mean bond length": {"bar": "missed, with an error in a change of 2.7% among films, against a bar of 2% and 22% for predicting no change", "least_change_taken_as_resolved": "4%"}, "mean coordination number": {"bar": "missed, with an error in a change of 13% (15% among films), against a bar of 10% and 69% for predicting no change", "least_change_taken_as_resolved": "17%"}}}, "atoms_in_the_cell": {"Hf": 27, "O": 66, "Y": 8}, "density_g_per_cm3": 8.53, "youngs_modulus_gpa": 152.062, "mean_coordination": 6.457, "mean_bond_length_angstrom": 2.165, "formation_energy_ev_per_atom": -3.769, "bulk_modulus_gpa": 115.904, "shear_modulus_gpa": 59.337, "failures": [], "structure_from_the_learned_potential": {"cubic_cell_side_angstrom": 10.888, "positions_angstrom": {"Hf": [[2.058, 4.091, 6.456], [4.277, 1.92, 8.539], [9.871, 5.243, 2.5], [7.553, 2.256, 7.92], [3.618, 8.569, 2.781], [7.311, 5.113, 5.3], [2.618, 4.677, 3.408], [6.024, 7.5, 10.6], [6.676, 1.748, 2.166], [9.638, 10.66, 3.048], [6.781, 8.101, 2.58], [8.024, 4.144, 10.784], [6.442, 10.101, 5.142], [6.067, 4.85, 2.443], [0.624, 7.332, 8.17], [7.856, 6.119, 8.19], [9.708, 2.991, 5.056], [0.245, 2.455, 1.365], [4.599, 10.799, 0.604], [3.407, 3.174, 0.561], [9.264, 8.231, 10.331], [3.268, 5.467, 9.056], [1.346, 6.622, 0.642], [9.013, 7.874, 5.043], [3.071, 10.175, 6.225], [8.66, 0.5, 10.877], [3.545, 8.846, 8.977]], "O": [[6.93, 5.717, 10.098], [5.159, 8.948, 1.436], [7.966, 9.404, 3.618], [6.436, 3.422, 0.923], [7.674, 8.152, 0.781], [8.302, 4.179, 8.609], [0.572, 0.586, 2.427], [5.431, 5.182, 4.484], [7.862, 3.252, 6.042], [10.453, 9.409, 4.389], [1.803, 8.16, 1.788], [6.802, 0.687, 6.477], [9.728, 9.777, 1.105], [9.004, 4.721, 4.268], [6.787, 3.286, 3.58], [1.473, 5.392, 5.021], [10.269, 6.771, 0.654], [10.114, 6.983, 3.562], [6.316, 6.012, 6.879], [1.291, 5.305, 8.193], [2.482, 8.363, 7.239], [2.37, 2.61, 7.882], [9.468, 1.418, 7.659], [4.241, 3.764, 9.605], [8.004, 5.281, 1.733], [7.396, 6.858, 4.068], [1.423, 0.309, 5.888], [4.222, 0.516, 5.119], [1.102, 5.435, 2.279], [5.625, 6.626, 1.615], [4.17, 4.323, 2.152], [8.092, 9.305, 6.233], [5.188, 9.063, 6.6], [6.475, 0.693, 3.821], [3.249, 6.703, 3.683], [5.339, 8.637, 3.997], [8.624, 10.048, 9.45], [3.615, 10.808, 8.068], [1.496, 2.931, 10.696], [5.353, 9.384, 9.814], [9.545, 1.015, 4.697], [9.714, 6.775, 8.882], [2.157, 7.262, 9.652], [0.146, 3.322, 6.475], [3.734, 1.405, 10.427], [10.79, 8.021, 6.404], [4.639, 1.633, 1.893], [8.729, 6.308, 6.319], [6.694, 0.259, 0.758], [3.053, 3.185, 4.829], [8.229, 2.237, 10.017], [2.649, 9.185, 4.441], [5.52, 2.917, 7.273], [2.119, 2.828, 2.269], [2.935, 9.771, 10.554], [10.683, 1.079, 10.652], [4.583, 7.011, 9.186], [7.42, 7.912, 9.071], [10.597, 3.3, 3.196], [2.734, 5.214, 0.157], [0.215, 8.854, 9.604], [6.168, 1.079, 8.937], [9.934, 3.949, 0.637], [3.568, 5.367, 6.997], [3.129, 10.471, 2.098], [8.801, 1.396, 1.926]], "Y": [[6.76, 9.936, 8.199], [10.247, 10.611, 6.357], [1.047, 10.133, 0.593], [0.281, 2.613, 8.786], [4.624, 6.889, 5.785], [1.131, 7.529, 4.44], [2.526, 1.076, 3.624], [5.538, 2.328, 5.214]]}}, "structure_relaxed_by_dft": {"cubic_cell_side_angstrom": 10.864, "positions_angstrom": {"Hf": [[2.042, 4.062, 6.441], [4.249, 1.907, 8.531], [9.846, 5.233, 2.506], [7.52, 2.257, 7.909], [3.625, 8.535, 2.756], [7.287, 5.104, 5.289], [2.607, 4.653, 3.409], [6.009, 7.504, 10.584], [6.684, 1.757, 2.16], [9.621, 10.636, 3.04], [6.787, 8.087, 2.577], [8.012, 4.146, 10.759], [6.405, 10.101, 5.124], [6.048, 4.847, 2.443], [0.621, 7.299, 8.143], [7.827, 6.107, 8.174], [9.668, 2.986, 5.049], [0.236, 2.442, 1.372], [4.611, 10.776, 0.592], [3.398, 3.166, 0.568], [9.244, 8.214, 10.301], [3.269, 5.438, 9.039], [1.338, 6.591, 0.63], [8.994, 7.858, 5.042], [3.07, 10.141, 6.201], [8.651, 0.492, 10.842], [3.542, 8.818, 8.945]], "O": [[6.923, 5.715, 10.083], [5.172, 8.925, 1.417], [7.952, 9.397, 3.602], [6.42, 3.424, 0.923], [7.669, 8.143, 0.774], [8.303, 4.171, 8.587], [0.584, 0.572, 2.422], [5.397, 5.156, 4.477], [7.827, 3.242, 6.032], [10.438, 9.39, 4.375], [1.806, 8.128, 1.774], [6.775, 0.697, 6.477], [9.709, 9.754, 1.088], [9.001, 4.731, 4.285], [6.807, 3.295, 3.576], [1.461, 5.367, 5.008], [10.238, 6.752, 0.643], [10.076, 6.981, 3.539], [6.286, 5.996, 6.867], [1.267, 5.26, 8.198], [2.467, 8.336, 7.207], [2.352, 2.608, 7.884], [9.423, 1.422, 7.641], [4.243, 3.743, 9.596], [7.983, 5.279, 1.731], [7.375, 6.832, 4.057], [1.432, 0.318, 5.85], [4.257, 0.482, 5.099], [1.095, 5.422, 2.275], [5.605, 6.619, 1.611], [4.159, 4.315, 2.148], [8.065, 9.298, 6.212], [5.153, 9.045, 6.597], [6.49, 0.712, 3.814], [3.237, 6.683, 3.669], [5.334, 8.615, 3.984], [8.628, 10.03, 9.398], [3.591, 10.783, 8.052], [1.488, 2.937, 10.679], [5.345, 9.378, 9.79], [9.509, 1.009, 4.683], [9.69, 6.756, 8.854], [2.153, 7.227, 9.616], [0.126, 3.32, 6.469], [3.696, 1.388, 10.416], [10.758, 7.982, 6.374], [4.644, 1.629, 1.904], [8.693, 6.299, 6.31], [6.704, 0.254, 0.764], [3.058, 3.158, 4.833], [8.213, 2.239, 10.001], [2.659, 9.161, 4.42], [5.487, 2.916, 7.264], [2.111, 2.819, 2.276], [2.945, 9.724, 10.534], [10.667, 1.078, 10.622], [4.58, 6.987, 9.179], [7.399, 7.9, 9.047], [10.573, 3.287, 3.204], [2.735, 5.191, 0.162], [0.231, 8.828, 9.574], [6.142, 1.079, 8.944], [9.918, 3.944, 0.639], [3.536, 5.359, 6.988], [3.146, 10.433, 2.084], [8.808, 1.404, 1.909]], "Y": [[6.754, 9.918, 8.169], [10.223, 10.603, 6.352], [1.055, 10.115, 0.575], [0.228, 2.69, 8.795], [4.593, 6.878, 5.775], [1.128, 7.516, 4.4], [2.546, 1.053, 3.608], [5.515, 2.343, 5.201]]}}, "run_times": ["melt and quench on the learned potential PET-MAD-S 1.6 (with VASP's single points, to correct its pressure), 6 runs (96 to 104 atoms): 4,569 to 9,060 s each on 4 vCPUs (Intel Xeon).", "r²SCAN+rVV10 relaxation in VASP, 6 runs (96 to 104 atoms): 366 to 579 s each on 16 vCPUs (AMD EPYC, Intel Xeon).", "r²SCAN response to a field in VASP, 4 runs (96 to 101 atoms): 817 to 2,131 s each on 16 vCPUs (AMD EPYC, Intel Xeon).", "r²SCAN+rVV10 force constants in VASP, 4 runs (96 to 101 atoms): 874 to 1,037 s each on 16 vCPUs (AMD EPYC).", "r²SCAN+rVV10 elastic constants in VASP, 6 runs (96 to 104 atoms): 970 to 1,853 s each on 16 vCPUs (AMD EPYC, Intel Xeon).", "HSE06 levels in VASP, 4 runs (96 to 101 atoms): 330 to 650 s each on 16 vCPUs (AMD EPYC, Intel Xeon).", "r²SCAN optical spectrum in VASP, 4 runs (96 to 101 atoms): 441 to 854 s each on 16 vCPUs (AMD EPYC, Intel Xeon)."]}